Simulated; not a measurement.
{"formula": "Sr7CaIr2O12", "space_group": "R32", "property": "a calculation that gave no result", "of": {"calculation": "piezoelectricity"}, "method": {"name": "piezoelectricity, for the crystal as relaxed in r²SCAN", "program": "dft"}, "notes": ["Perturbation theory here doesn't take r²SCAN with spin. So this calculation moves atoms for the vibrations and the Born charges, and takes the electronic permittivity from HSE06, or failing that from PBEsol. It also repeats the whole in PBEsol, for comparison. But where the gap on the k-mesh is under 0.3 eV, it first relaxes the crystal again, with a U or in PBEsol, and in PBEsol perturbation theory gives everything.", "The remaining notes are on the crystal's structure and ground state.", "The ground state's two gaps alone don't show whether spin–orbit coupling has inverted the bands.", "The magnetic orders were compared without spin–orbit coupling, which is strong on Ir, and can change which is lowest.", "r²SCAN can choose the wrong magnetic order, or give one to a crystal that really has none."], "caution": "The crystal's structure or ground state is in some doubt; see the notes after the results.", "structure": {"cell": {"a": 9.754, "c": 11.656}, "sites": [["Sr", "3a", 0, 0, 0], ["Sr", "9d", 0.3655, 0, 0], ["Sr", "9e", 0.6366, 0, 0.5], ["Ca", "3b", 0, 0, 0.5], ["Ir", "6c", 0, 0, 0.2536], ["O", "18f", 0.0251, 0.8442, 0.6434], ["O", "18f", 0.0255, 0.1833, 0.152]], "relaxed_in": "r²SCAN", "starting_structure": "a calculated one from the Materials Project"}, "ground_state": {"method": "r²SCAN", "program": "dft", "energy_above_hull_meV_per_atom": 2, "magnetic_order": "ferromagnetic"}, "notes_on_the_results": {"notes": ["Under a small strain the magnetic atoms' orbitals changed their filling, so the response couldn't be followed.", "The remaining notes are on the crystal's structure and ground state.", "A distortion to a lower symmetry strains the crystal by up to 0.8% and shifts atoms by up to 0.04 Å, which is averaged out in the structure that is given.", "Without a U, the gap in r²SCAN of a compound with moments on an open d shell can be several times too narrow."]}, "run_times": {"this_calculation": ["PBEsol+U single point, 9 runs (22 atoms, spin-polarised): from 9 s (16 k-points, light settings) to 29 s (32 k-points) on 4 vCPUs, summing to 2.4 min.", "PBEsol+U single point (22 atoms, 128 k-points, spin-polarised): 48 s on 16 vCPUs (AMD EPYC).", "PBEsol+U search for the lowest filling of the orbitals, 2 runs (22 atoms, 12 k-points, spin-polarised, light settings): 13 to 83 s each on 4 vCPUs (AMD EPYC).", "PBEsol+U relaxation, 2 runs (22 atoms, spin-polarised): 22 s (128 k-points, 2 steps) and 78 s (54 k-points, 8 steps) on 16 vCPUs.", "PBEsol+U single point with band energies, 2 runs (22 atoms, 128 k-points, spin-polarised): 29 s (bands at 16 k-points) and 2.1 min (bands at 129 k-points) on 16 vCPUs.", "PBEsol+U DFPT Γ-point phonons, permittivity and Born charges with their ground state (22 atoms, 128 k-points, further k-points of its own for the field's response, spin-polarised): 7.4 min on 16 vCPUs (AMD EPYC).", "PBEsol+U single point with Berry-phase polarisation, 6 runs (22 atoms, 7×7×7 k-mesh, spin-polarised): 41 s to 3.6 min each on 16 vCPUs, summing to 11 min.", "Together these used 6.4 vCPU-hours."]}}